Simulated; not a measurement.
{"formula": "K4TeO5", "space_group": "I4", "property": "refractive index and optical absorption", "method": {"name": "r²SCAN by independent particles, moved to HSE06's gap, without excitons, local fields, phonons or spin–orbit coupling", "program": "dft", "known_error": "In our tests on 54 crystals with direct gaps over 1.2 eV, it missed the refractive index measured below the gap by 3% on average, while Abbe numbers were about a quarter too high, and absorption near the edge was often only half the measured."}, "notes": ["If p, d or f levels of Te form a band edge, spin–orbit coupling mixes them, which can brighten a weak or forbidden transition, though not one that parity forbids, and can shrink the spread between polarisations.", "The onsets share the error of HSE06's gap. In our tests on 150 semiconductors to which it gave 1 to 4 eV, HSE06 missed the measured gap by 0.3 eV on average, and was up to about 1 eV too narrow in ionic ones.", "The remaining notes are on the crystal's structure and ground state.", "The gap in r²SCAN is typically 20 to 30% too narrow, by our tests."], "structure": {"cell": {"a": 7.995, "c": 5.589}, "sites": [["K", "8c", 0.0902, 0.2994, 0], ["Te", "2a", 0, 0, 0.4638], ["O", "2a", 0, 0, 0.1313], ["O", "8c", 0.0745, 0.2243, 0.5245]], "relaxed_in": "r²SCAN", "starting_structure": "a calculated one from the Open Quantum Materials Database"}, "values": {"refractive_index_at_long_wavelengths": 1.67, "electronic_permittivity": 2.78, "refractive_index_at_589_nm": 1.7, "refractive_index_at_589_nm_by_polarisation": {"across c": 1.73, "along c": 1.64}, "birefringence_at_long_wavelengths": 0.078, "birefringence_at_589_nm": 0.09, "abbe_number": 33, "onset_of_direct_absorption_at_1_per_μm_eV": 4.26, "onset_above_band_gap_eV": 0.76, "onset_of_direct_absorption_at_10_per_μm_eV": 4.9, "direct_absorption_at_589_nm_per_μm": 0, "efficiency_of_an_ideal_solar_cell_0.5_μm_thick_by_direct_absorption_percent": 0.0}, "ground_state": {"method": "r²SCAN", "program": "dft", "energy_above_hull_meV_per_atom": 0, "magnetic_order": "none"}, "notes_on_the_results": {"notes": ["Every transition is moved up by 1.15 eV, which makes the least direct gap 3.55 eV, as in HSE06. The band gap in HSE06 is 3.49 eV, and without phonons nothing is absorbed between the two.", "The transition across r²SCAN's least direct gap, at Γ, is forbidden or nearly so: its Kane energy 2|p|²/m is under 0.01 eV. The first transition at that point whose mean Kane energy is 1 eV or more lies 0.70 eV higher.", "Direct absorption that is under 1 per μm, but can still matter in a thick piece, begins at the least direct gap of 3.55 eV.", "Some polarisation reaches 1 per μm at 4.25 eV, and at 4.82 eV all of them do, a spread of 0.57 eV. By axis, it is first reached at 4.25 eV across c and 4.82 eV along c.", "Up to 11 eV, the mean ε₂, smoothed by 0.1 eV, has peaks of 1.8 at 5.2 eV, 1.1 at 6.4 eV and 4.7 at 8.9 eV."]}, "run_times": {"this_property": ["HSE06 single point (10 atoms, 4×4×4 k-mesh): 15 s on 16 vCPUs (Intel Xeon).", "r²SCAN single point with independent-particle optics (10 atoms, 96 k-points, 48-point k-mesh for the optics, 77 bands, k·p interpolation between the k-points): 38 s on 4 vCPUs (Intel Xeon).", "r²SCAN single point with independent-particle optics (10 atoms, 96 k-points, 1 k-point for the optics, 16 empty bands): 17 s on 4 vCPUs (Intel Xeon).", "Together these used 7.7 vCPU-minutes."]}}